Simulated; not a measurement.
{"formula": "Ba4SrMg", "space_group": "P4/mmm", "property": "relaxed structure and formation energy", "method": {"name": "r²SCAN", "program": "dft", "known_error": "On alloys and other crystals with few anions or none in our tests, it missed measured formation enthalpies by 0.05 eV per atom and volumes by 1.5% on average. Its competing phases and elements may have used any of our builds. Put on one zero, their energies agreed within 0.13 meV per atom in nine of ten, but about one magnetic run in fifty ended in another state."}, "notes": ["A learned potential took the relaxation's first steps, and DFT finished it. No distortion of lower symmetry was looked for, except any that an order of spins or orbitals brings, so the crystal may be unstable against one.", "The hull is built from a list of measured and predicted phases of these elements, in the same method. Most of those were relaxed by a learned potential and then loosely by DFT, which in a few left the potential's cell as it was.", "The states at the Fermi level are averaged over about 0.1 eV.", "A label such as Ba1 counts that element's sites, in the structure's order.", "The formation energy is relative to bcc Ba, fcc Sr (ferromagnetic in r²SCAN, unlike the real metal; the moments lower that metal by about 8 meV per Sr atom) and hcp Mg.", "Our list of phases has no other structure of this formula, so none was compared."], "caution": "Some of these results are doubtful; see the notes after them.", "values": {"formation_energy_eV_per_atom": -0.018, "energy_above_hull_meV_per_atom": 26, "cohesive_energy_eV_per_atom": 1.96, "band_gap_eV": 0.0, "states_at_fermi_level_per_eV_per_atom": 0.97, "unenhanced_sommerfeld_coefficient_mJ_per_K2_per_mol_of_atoms": 2.29, "density_g_per_cm3": 3.17, "volume_Å3_per_atom": 57.71, "magnetic_order": "ferromagnetic", "kind_of_order_is_decided_in_this_method": true, "net_moment_μB_per_formula_unit": 0.34, "dimensions_of_bonding": 3, "is_polar": false, "nearest_neighbours_Å": {"Ba–Mg": 3.75, "Ba–Ba": 4.3, "Sr–Sr": 4.35}, "neighbours": {"Ba1": "4 Mg at 3.75 Å and 9 Ba (1 at 4.30, 4 at 4.35 and 4 at 4.75 Å)", "Ba2": "8 Ba (4 at 4.35 and 4 at 4.75 Å) and 4 Sr at 4.56 Å [cuboctahedron]", "Sr": "4 Sr at 4.35 Å and 8 Ba at 4.56 Å [cuboctahedron]", "Mg": "8 Ba at 3.75 Å [cube]"}, "lowest_mixture_of_other_formulas": [{"formula": "Ba13Sr2", "space_group": "P-1", "share_of_atoms": 0.75, "formation_energy_eV_per_atom": -0.022, "structure_is_from": "Alexandria"}, {"formula": "SrMg2", "space_group": "P6_3/mmc", "share_of_atoms": 0.2, "formation_energy_eV_per_atom": -0.111, "structure_is_from": "the Materials Project"}, {"formula": "BaMg2", "space_group": "P6_3/mmc", "share_of_atoms": 0.05, "formation_energy_eV_per_atom": -0.097, "structure_is_from": "the Materials Project"}], "energy_above_that_mixture_meV_per_atom": 26}, "structure": {"cell": {"a": 4.354, "c": 18.267}, "sites": [["Ba", "2g", 0, 0, 0.3824], ["Ba", "2h", 0.5, 0.5, 0.1843], ["Sr", "1a", 0, 0, 0], ["Mg", "1d", 0.5, 0.5, 0.5]], "relaxed_in": "r²SCAN", "before_relaxation": {"source": "a calculated one from the Alexandria database", "space_group": "P4/mmm", "cell": {"a": 4.417, "c": 17.086}, "sites": [["Ba", "2g", 0, 0, 0.3769], ["Ba", "2h", 0.5, 0.5, 0.1812], ["Sr", "1a", 0, 0, 0], ["Mg", "1d", 0.5, 0.5, 0.5]]}}, "notes_on_the_results": {"notes": ["DFT often gives a metal weak moments that the real one lacks, so this one's may not be real."]}, "run_times": {"relaxation_and_ground_state": ["The learned potential PET-MAD, first guess at the structure, which DFT may not use (6 atoms): 15 s on 4 vCPUs (Intel Xeon).", "r²SCAN single point, 9 runs: from 9 s (6 atoms, 98 k-points, light settings) to 43 s (6 atoms, 98 k-points, spin-polarised, light settings) on 4 vCPUs (AMD EPYC), summing to 4.5 min.", "r²SCAN relaxation, 3 runs (6 atoms): from 8 s (256 k-points, 3 steps) to 40 s (144 k-points, spin-polarised, 7 steps) on 16 vCPUs (AMD EPYC), summing to 86 s.", "r²SCAN relaxation (6 atoms, 128 k-points, 6 steps): 25 s on 4 vCPUs (AMD EPYC).", "r²SCAN single point with band energies (6 atoms, 256 k-points, bands at 100 k-points, spin-polarised): 23 s on 16 vCPUs (AMD EPYC).", "Together these used 50 vCPU-minutes."]}}